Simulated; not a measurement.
{"formula": "U2TiS5", "space_group": "Pnma", "property": "electric field gradients and quadrupole couplings", "method": {"name": "r²SCAN", "program": "dft", "known_error": "In our tests on 74 crystals, none a known magnet or with a U, 83 quadrupole couplings lay typically 10% from the measured ones, but small ones can be far off, and in four salts with nearly degenerate d orbitals Fe's Mössbauer splittings were mostly 1.6 to 3 times too large."}, "notes": ["The gradients are for atoms at rest. Vzz is the tensor's principal value of largest size. A coupling is the size of eQVzz/h, for the isotope's tabulated quadrupole moment Q (Stone, IAEA, INDC(NDS)-0833, 2021). A site's number counts its element's sites in the structure's order.", "Spin–orbit coupling is left out, which can move the gradients at and beside U. In our tests it moved some heavy elements' by next to nothing, and Bi's in Bi₂Se₃ by over half.", "The gradients are those of the magnetic state, whose order, uneven filling of the orbitals or slight distortion can give a site a gradient or an asymmetry that the structure's symmetry forbids. Where it makes a site's atoms differ, the largest is given. An NQR line leaves out the hyperfine field of that order, which would split it.", "The remaining notes are on the crystal's structure and ground state.", "A partly filled 5f shell has several states in r²SCAN, and a calculation can end in one that is up to 0.1 eV per atom above the lowest, with another gap and another ranking of the magnetic orders.", "The ground state's moments on uranium are the spins alone, without the orbital moments that spin–orbit coupling brings. The real moments on uranium, and their order, may be quite different, or they may vanish.", "r²SCAN puts the filled 5f levels of uranium too high and the empty ones too low, which can close a gap, and then makes its magnetic order unreliable.", "Without a U, r²SCAN can turn an insulating sulfide or selenide with moments into a metal, as r²SCAN did GaV₄S₈ in our tests, though most such metals had no gap in HSE06 either.", "r²SCAN can give a metal moments that are too large, or that the real one lacks, and can choose the wrong order."], "caution": "Some of these results are doubtful; see the notes after them.", "values": {"sites": {"U": {"Vzz_1e21_V_per_m2": null}, "Ti": {"Vzz_1e21_V_per_m2": 3.0, "asymmetry": 0.6, "Vzz_axis": "at 61° to its shortest bond (to S)", "isotope": "49Ti", "quadrupole_coupling_size_MHz": 17.9, "highest_NQR_line_MHz": 3.7}, "S1": {"Vzz_1e21_V_per_m2": 1.91, "asymmetry": 0.44, "isotope": "33S", "quadrupole_coupling_size_MHz": 3.21, "highest_NQR_line_MHz": 1.65}, "S2": {"Vzz_1e21_V_per_m2": -0.76, "asymmetry": 0.36, "isotope": "33S", "quadrupole_coupling_size_MHz": 1.27, "highest_NQR_line_MHz": 0.649}, "S3": {"Vzz_1e21_V_per_m2": 1.77, "asymmetry": 0.56, "isotope": "33S", "quadrupole_coupling_size_MHz": 2.98, "highest_NQR_line_MHz": 1.56}, "S4": {"Vzz_1e21_V_per_m2": -1.64, "asymmetry": 0.8, "isotope": "33S", "quadrupole_coupling_size_MHz": 2.75, "highest_NQR_line_MHz": 1.52}}}, "structure": {"cell": {"a": 11.1, "b": 7.967, "c": 7.162}, "sites": [["U", "8d", 0.1713, 0.0003, 0.0625], ["Ti", "4c", 0.4947, 0.25, 0.0783], ["S", "4c", 0.2074, 0.25, 0.3481], ["S", "4c", 0.3114, 0.25, 0.8641], ["S", "4c", 0.4951, 0.25, 0.4405], ["S", "8d", 0.0721, 0.0319, 0.679]], "relaxed_in": "r²SCAN", "starting_structure": "a calculated one from the Materials Project"}, "ground_state": {"method": "r²SCAN", "program": "dft", "energy_above_hull_meV_per_atom": 50, "magnetic_order": "ferromagnetic"}, "notes_on_the_results": {"notes": ["In 10²¹ V/m², Vzz comes out as +16.1 (asymmetry 0.58) at U. That isn't given as a value, since the f shell may be partly filled, and this calculation can't be relied on for which of its orbitals are filled.", "At S1, S2, S3 and S4, a coarser mesh of k-points may change the gradient by up to a quarter, or by 0.04 × 10²¹ V/m² where it is small.", "The remaining notes are on the crystal's structure and ground state.", "Spin–orbit coupling takes the ground state's density of states at the Fermi level from 0.23 to 0.37 per eV per atom."]}, "run_times": {"this_property": ["r²SCAN single point with electric field gradients, with its SCF unconverged, 2 runs (32 atoms, spin-polarised): 4.8 min (90 k-points) and 9.3 min (180 k-points) on 16 vCPUs (AMD EPYC).", "r²SCAN single point with electric field gradients (32 atoms, 180 k-points, spin-polarised): 16 min on 32 vCPUs (AMD EPYC).", "r²SCAN single point with electric field gradients (32 atoms, 90 k-points, spin-polarised): 15 min on 16 vCPUs (AMD EPYC).", "Together these used 16 vCPU-hours."]}}